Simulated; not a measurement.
{"formula": "C8H6F3N5O2", "space_group": "P-1", "property": "electric field gradients and quadrupole couplings", "method": {"name": "r²SCAN+rVV10", "program": "dft", "known_error": "In our tests on 74 crystals, 83 quadrupole couplings of various elements lay typically 10% from the measured ones, and within 25% four times in five, though small ones can be far off."}, "notes": ["The gradients are for atoms at rest. Vzz is the tensor's principal value of largest size. A coupling is the size of eQVzz/h, for the isotope's tabulated quadrupole moment Q (Stone, IAEA, INDC(NDS)-0833, 2021). A site's number counts its element's sites in the structure's order.", "Our tests had no ²H, and no ¹⁴N in a molecule. Where water or a CH₃, NH₃ or NH₄ group turns, a measured coupling is an average, and can be far smaller.", "The remaining notes are on the crystal's structure and ground state.", "In a crystal of molecules, the gap in r²SCAN+rVV10 was typically 35 to 45% narrower than by G₀W₀ in our tests."], "caution": "Some of these results are doubtful; see the notes after them.", "values": {"sites": {"C1": {"Vzz_1e21_V_per_m2": 4.46, "asymmetry": 0.22}, "C2": {"Vzz_1e21_V_per_m2": -3.54, "asymmetry": 0.83}, "C3": {"Vzz_1e21_V_per_m2": 3.15, "asymmetry": 0.13}, "C4": {"Vzz_1e21_V_per_m2": 2.34, "asymmetry": 0.48}, "C5": {"Vzz_1e21_V_per_m2": -4.39, "asymmetry": 0.04}, "C6": {"Vzz_1e21_V_per_m2": -3.17, "asymmetry": 0.91}, "C7": {"Vzz_1e21_V_per_m2": 3.24, "asymmetry": 0.08}, "C8": {"Vzz_1e21_V_per_m2": -1.45, "asymmetry": 0.58}, "H1": {"Vzz_1e21_V_per_m2": 2.61, "asymmetry": 0.03, "isotope": "2H", "quadrupole_coupling_size_MHz": 0.18, "highest_NQR_line_MHz": 0.137}, "H2": {"Vzz_1e21_V_per_m2": 2.05, "asymmetry": 0.19, "isotope": "2H", "quadrupole_coupling_size_MHz": 0.141, "highest_NQR_line_MHz": 0.113}, "H3": {"Vzz_1e21_V_per_m2": 2.63, "asymmetry": 0.09, "isotope": "2H", "quadrupole_coupling_size_MHz": 0.182, "highest_NQR_line_MHz": 0.14}, "H4": {"Vzz_1e21_V_per_m2": 1.62, "asymmetry": 0.24, "isotope": "2H", "quadrupole_coupling_size_MHz": 0.112, "highest_NQR_line_MHz": 0.09}, "H5": {"Vzz_1e21_V_per_m2": 2.84, "asymmetry": 0.05, "isotope": "2H", "quadrupole_coupling_size_MHz": 0.196, "highest_NQR_line_MHz": 0.149}, "H6": {"Vzz_1e21_V_per_m2": 2.74, "asymmetry": 0.06, "isotope": "2H", "quadrupole_coupling_size_MHz": 0.19, "highest_NQR_line_MHz": 0.145}, "O1": {"Vzz_1e21_V_per_m2": -12.3, "asymmetry": 0.52, "isotope": "17O", "quadrupole_coupling_size_MHz": 7.63, "highest_NQR_line_MHz": 2.19}, "O2": {"Vzz_1e21_V_per_m2": -11.6, "asymmetry": 0.58, "isotope": "17O", "quadrupole_coupling_size_MHz": 7.17, "highest_NQR_line_MHz": 2.03}, "N1": {"Vzz_1e21_V_per_m2": -2.49, "asymmetry": 0.78, "Vzz_axis": "towards a neighbouring H", "isotope": "14N", "quadrupole_coupling_size_MHz": 1.23, "highest_NQR_line_MHz": 1.16}, "N2": {"Vzz_1e21_V_per_m2": 5.79, "asymmetry": 0.34, "Vzz_axis": "at 90° to the line to its nearest atom, an H", "isotope": "14N", "quadrupole_coupling_size_MHz": 2.86, "highest_NQR_line_MHz": 2.39}, "N3": {"Vzz_1e21_V_per_m2": -9.0, "asymmetry": 0.42, "Vzz_axis": "at 66° to its shortest bond (to N)", "isotope": "14N", "quadrupole_coupling_size_MHz": 4.45, "highest_NQR_line_MHz": 3.8}, "N4": {"Vzz_1e21_V_per_m2": -9.2, "asymmetry": 0.28, "Vzz_axis": "at 64° to its shortest bond (to N)", "isotope": "14N", "quadrupole_coupling_size_MHz": 4.55, "highest_NQR_line_MHz": 3.73}, "N5": {"Vzz_1e21_V_per_m2": -9.27, "asymmetry": 0.48, "Vzz_axis": "at 48° to its shortest bond (to N)", "isotope": "14N", "quadrupole_coupling_size_MHz": 4.58, "highest_NQR_line_MHz": 3.99}, "F1": {"Vzz_1e21_V_per_m2": 26.9, "asymmetry": 0.03}, "F2": {"Vzz_1e21_V_per_m2": 27.1, "asymmetry": 0.03}, "F3": {"Vzz_1e21_V_per_m2": 27.5, "asymmetry": 0.07}}}, "structure": {"cell": {"a": 4.588, "b": 9.172, "c": 11.75, "alpha": 92.4, "beta": 100.97, "gamma": 93.25}, "sites": [["C", "2i", 0.0133, 0.3325, 0.1576], ["C", "2i", 0.09, 0.1897, 0.3249], ["C", "2i", 0.1811, 0.3045, 0.2649], ["C", "2i", 0.2421, 0.7567, 0.8889], ["C", "2i", 0.3539, 0.6921, 0.4097], ["C", "2i", 0.3233, 0.8707, 0.8249], ["C", "2i", 0.4426, 0.8333, 0.3531], ["C", "2i", 0.4263, 0.7293, 0.9998], ["H", "2i", 0.079, 0.4238, 0.1101], ["H", "2i", 0.0306, 0.2261, 0.8013], ["H", "2i", 0.2019, 0.1608, 0.4099], ["H", "2i", 0.2269, 0.9787, 0.6716], ["H", "2i", 0.379, 0.3726, 0.3024], ["H", "2i", 0.5189, 0.9444, 0.8529], ["O", "2i", 0.2728, 0.8696, 0.2644], ["O", "2i", 0.3171, 0.1034, 0.5955], ["N", "2i", 0.1582, 0.8927, 0.7214], ["N", "2i", 0.2294, 0.2616, 0.8589], ["N", "2i", 0.3185, 0.1944, 0.955], ["N", "2i", 0.3668, 0.6207, 0.0678], ["N", "2i", 0.4118, 0.3719, 0.8428], ["F", "2i", 0.1203, 0.6153, 0.3446], ["F", "2i", 0.2814, 0.7254, 0.5136], ["F", "2i", 0.419, 0.3951, 0.5706]], "relaxed_in": "r²SCAN+rVV10", "starting_structure": "a measured one from the Crystallography Open Database"}, "ground_state": {"method": "r²SCAN+rVV10", "program": "dft", "energy_above_hull_meV_per_atom": 286, "magnetic_order": "none"}, "notes_on_the_results": {"notes": ["By Löwdin's projections, N3's p orbital along the axis of Vzz holds 1.55 electrons, and the two across it 1.11 each on average; N4's p orbital along the axis of Vzz holds 1.55 electrons, and the two across it 1.10 each on average; N5's p orbital along the axis of Vzz holds 1.48 electrons, and the two across it 1.05 each on average. These counts move charge from anions to cations, so they compare only between sites with like neighbours, and to about 0.03 electron. In our tests such counts followed large changes of a gradient, but not always those of about 10%.", "Where the asymmetry is near 1, Vzz's sign and axis say little.", "The remaining notes are on the crystal's structure and ground state.", "Its volume ends 10% smaller than in the measured structure from which it began. The calculation leaves out thermal and zero-point expansion."]}, "run_times": {"this_property": ["r²SCAN+rVV10 single point with electric field gradients (48 atoms, 84 k-points): 16 s on 16 vCPUs (AMD EPYC).", "r²SCAN+rVV10 single point (48 atoms, 84 k-points): 27 s on 16 vCPUs (AMD EPYC).", "Together these used 11 vCPU-minutes."]}}